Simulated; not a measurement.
{"formula": "AlOF", "space_group": "P2_1/c", "property": "refractive index and optical absorption", "method": {"name": "r²SCAN by independent particles, moved to HSE06's gap, without excitons, local fields, phonons or spin–orbit coupling", "program": "dft", "known_error": "In our tests on 54 crystals with direct gaps over 1.2 eV, it missed the refractive index measured below the gap by 3% on average, while Abbe numbers were about a quarter too high, and absorption near the edge was often only half the measured."}, "notes": ["The onsets share the error of HSE06's gap. In our tests on 19 crystals other than halides to which it gave over 6 eV, HSE06 missed the measured gap, mostly an edge of absorption, by 0.65 eV on average, and was usually too narrow.", "The remaining notes are on the crystal's structure and ground state.", "The gap in r²SCAN is typically 20 to 30% too narrow, by our tests."], "caution": "The crystal's structure or ground state is in some doubt; see the notes after the results.", "structure": {"cell": {"a": 4.751, "b": 4.591, "c": 5.987, "beta": 103.58}, "sites": [["Al", "4e", 0.2065, 0.1022, 0.1821], ["O", "4e", 0.0868, 0.1764, 0.8817], ["F", "4e", 0.4634, 0.666, 0.8085]], "relaxed_in": "r²SCAN", "starting_structure": "a calculated one from the Alexandria database"}, "values": {"refractive_index_at_long_wavelengths": 1.51, "electronic_permittivity": 2.29, "refractive_index_at_589_nm": 1.52, "refractive_index_at_589_nm_by_polarisation": {"at 15° from a": 1.51, "along b": 1.52, "at 29° from c": 1.53}, "birefringence_at_long_wavelengths": 0.019, "birefringence_at_589_nm": 0.02, "abbe_number": 93, "onset_of_direct_absorption_at_1_per_μm_eV": 7.67, "onset_above_band_gap_eV": 0.52, "onset_of_direct_absorption_at_10_per_μm_eV": 8.73, "direct_absorption_at_589_nm_per_μm": 0, "efficiency_of_an_ideal_solar_cell_0.5_μm_thick_by_direct_absorption_percent": 0.0}, "ground_state": {"method": "r²SCAN", "program": "dft", "energy_above_hull_meV_per_atom": 59, "magnetic_order": "none"}, "notes_on_the_results": {"notes": ["Every transition is moved up by 1.14 eV, which makes the least direct gap 7.17 eV, as in HSE06. The band gap in HSE06 is 7.15 eV, and without phonons nothing is absorbed between the two.", "The transition across r²SCAN's least direct gap, at Γ, is forbidden or nearly so: its Kane energy 2|p|²/m is under 0.01 eV. The first transition at that point whose mean Kane energy is 1 eV or more lies 0.47 eV higher.", "Direct absorption that is under 1 per μm, but can still matter in a thick piece, begins at the least direct gap of 7.17 eV.", "Some polarisation reaches 1 per μm at 7.63 eV, and at 8.49 eV all of them do, a spread of 0.86 eV. The first polarisation lies along b and the last nearly perpendicular to the ab plane, 90° apart.", "Up to 14 eV, the mean ε₂, smoothed by 0.1 eV, has a peak of 2.2 at 13.6 eV.", "The remaining notes are on the crystal's structure and ground state.", "Another structure of this formula, one from the Materials Project in space group Pnma, lies 25 meV per atom below the crystal."]}, "run_times": {"this_property": ["HSE06 single point with band energies (12 atoms, 40 k-points, bands at 5 k-points): 9 s on 16 vCPUs (AMD EPYC).", "r²SCAN single point with independent-particle optics (12 atoms, 120 k-points, 60-point k-mesh for the optics, 65 bands, k·p interpolation between the k-points): 30 s on 4 vCPUs (AMD EPYC).", "r²SCAN single point with independent-particle optics (12 atoms, 120 k-points, 1 k-point for the optics, 23 empty bands): 9 s on 4 vCPUs (AMD EPYC).", "Together these used 5.0 vCPU-minutes."]}}